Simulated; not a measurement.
{"formula": "CrNi12Si3", "space_group": "P4/mmm", "property": "magnetocrystalline anisotropy and orbital moments", "method": {"name": "r²SCAN with spin–orbit coupling, in the projected form, by second variation, summed by tetrahedra", "program": "dft", "known_error": "On 20 ferromagnetic metals in our tests, given their measured structures and orders, it had the measured easy direction for 16 and the anisotropy constant within a factor of two for 10, but another order can reverse its sign. r²SCAN has no unique form for spins that can tilt. On 60 random magnets with small cells, in the DFT code but with smearing, older PAW data and coarser k-meshes, the spin–orbit part in its multicollinear form, which we trust less, differed from the projected form's by a median of 21%, and had the other sign for 6. In the projected form, second variation came within 10% of self-consistent runs for 56 of the 58 of those that had both."}, "notes": ["The anisotropy is for 0 K, and includes the dipolar energy. We haven't tested the orbital moments against measurements.", "An element's sites are numbered as they come in the structure.", "The remaining notes are on the crystal's structure and ground state.", "r²SCAN puts the magnetic metals Cr, Fe and Co too low in energy beside many of their compounds, so one that has been made can seem unstable, most of all where that element is among its competing phases.", "r²SCAN can give a metal moments that are too large, or that the real one lacks, and can choose the wrong order."], "caution": "Some of these results are doubtful; see the notes after them.", "structure": {"cell": {"a": 3.481, "c": 13.895}, "sites": [["Cr", "1a", 0, 0, 0], ["Ni", "1c", 0.5, 0.5, 0], ["Ni", "1d", 0.5, 0.5, 0.5], ["Ni", "2h", 0.5, 0.5, 0.2523], ["Ni", "4i", 0, 0.5, 0.1281], ["Ni", "4i", 0, 0.5, 0.3758], ["Si", "1b", 0, 0, 0.5], ["Si", "2g", 0, 0, 0.2521]], "relaxed_in": "r²SCAN", "starting_structure": "a calculated one from the Alexandria database"}, "values": {"anisotropy_constant_MJ_per_m3": -0.11, "anisotropy_energy_meV_per_magnetic_atom": -0.12, "easy_plane_at_right_angles_to": "c", "direction_is_clear_of_the_k_point_error": true, "spin_magnetisation_T": 0.12, "orbital_moments_μB": {"spins along c": {"Cr": -0.007, "Ni1": -0.006, "Ni3": 0.005, "Ni4": 0.012}, "spins along a": {"Cr": 0.001, "Ni1": -0.005, "Ni3": 0.006, "Ni4": 0.012}}}, "ground_state": {"method": "r²SCAN", "program": "dft", "energy_above_hull_meV_per_atom": 16, "magnetic_order": "ferromagnetic", "kind_of_order_is_decided_in_this_method": false}, "notes_on_the_results": {"notes": ["Spin–orbit coupling is added to the collinear state by second variation. In r²SCAN the spin moments within atomic spheres are Cr 2.26, Ni1 0.05, Ni2 −0.03, Ni3 −0.06, Ni4 −0.13 μB.", "The spins lie in the plane at right angles to c. Along c they cost 0.118 meV per magnetic atom more, so K = −0.112 MJ/m³, to within about 0.044 from the k-points and how they are summed.", "In meV per magnetic atom, the energy along a less that along c is made of +0.019 from spin–orbit coupling in second variation with smearing, −0.093 from removing the smearing and −0.044 from the dipolar fields between the atoms (without a sample's shape). Half the change in each element's spin–orbit energy is Cr +0.066, Ni −0.052, Si +0.002. That splits what two elements cause together equally between them, and would add up to the first part if second order were exact. The shares leave out what removing the smearing adds, so they are at best a rough guide to which element causes the anisotropy.", "Orbital moments are means over a site's atoms, projected on orthogonalised (Löwdin) atomic orbitals, in second variation, and positive where parallel to the atom's spin.", "The anisotropy field 2|K|/M would be 2.27 T, but no field, magnetic hardness or energy product is given as a value where μ₀M is under 0.2 T.", "The elements' parts nearly cancel, so second variation may be far off a self-consistent result.", "The dipolar part is summed over the spin density of the run without spin–orbit coupling. It leaves out each atom's field on itself, taking an atom to be all the points that lie nearest to it. With touching spheres as the atoms, it would be −0.043 meV per magnetic atom, in place of −0.044.", "In its projected form, r²SCAN sees the spin density only along the direction that is being tested, so a tilt of the spins away from that direction has no exchange field.", "The finest k-mesh has 2,904 points. The directions' energies are summed on it by tetrahedra, which have no smearing but converge more slowly with the k-mesh. The density, the spin and orbital moments and the elements' shares have a Gaussian smearing of 0.1 eV. The PAW data and the cutoff, of 528 eV, are the defaults of the DFT code.", "The remaining notes are on the crystal's structure and ground state.", "The magnetic order is undecided, since the lowest states are too close to rank with confidence."]}, "run_times": {"this_property": ["r²SCAN single point (16 atoms, 363 k-points, spin-polarised): 46 s on 8 vCPUs (Intel Xeon).", "NumPy and SciPy, dipolar sum over the spin density: 8 s on 8 vCPUs (Intel Xeon).", "r²SCAN single point with force-theorem magnetic anisotropy, continued from the converged state (16 atoms, 363 k-points, 2,904-point k-mesh for the non-self-consistent bands, spin-polarised): 8.2 min on 8 vCPUs (Intel Xeon).", "Together these used 73 vCPU-minutes."]}}